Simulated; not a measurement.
{"formula": "BaCu2O2", "space_group": "I4_1/amd", "property": "shifts of the vibrations at Γ with pressure", "method": {"name": "harmonic modes at Γ, from force constants by perturbation theory in r²SCAN, in cells with 2% less and more volume, with the shape and atoms relaxed", "program": "The DFT code, with our own scripts for the modes and their slopes", "known_error": "In our tests on 14 insulators without moments, half of 62 measured slopes, all under 10 cm⁻¹ per GPa, were met within 0.4, and nine in ten within 1.1."}, "notes": ["A Grüneisen parameter is −d ln ν/d ln V, and a slope is that times the frequency over the bulk modulus, both at zero pressure and 0 K.", "In our tests, two codes' Grüneisen parameters differed by up to 0.15 for lines above 170 cm⁻¹, and mostly by up to 0.4 for those from 90 to 150, and none under 90 was compared. For a line near 90 cm⁻¹ that pressure softens fast, they were −5.9 and −4.4.", "Polar modes are taken at their transverse frequencies.", "The remaining notes are on the crystal's structure and ground state.", "r²SCAN puts Cu's and Ag's filled d levels too high, so such a compound's gap is typically 0.8 to 1.5 eV too narrow, and can close."], "values": {"highest_mode_slope_cm-1_per_GPa": 3.3, "highest_mode_gruneisen_parameter": 0.39, "least_gruneisen_parameter_of_modes_from_50_cm-1": -1.8, "modes": [{"frequency_cm-1": 50, "symmetry": "Eu", "allowed_in": "infrared", "gruneisen_parameter": -1.8, "slope_cm-1_per_GPa": -1.2, "kinetic_energy_and_motion": "Cu 75%, Ba 18%"}, {"frequency_cm-1": 90, "symmetry": "Eg", "allowed_in": "Raman", "gruneisen_parameter": -0.8, "slope_cm-1_per_GPa": -1.0, "kinetic_energy_and_motion": "Ba 87%"}, {"frequency_cm-1": 126, "symmetry": "B1g", "allowed_in": "Raman", "gruneisen_parameter": 1.4, "slope_cm-1_per_GPa": 2.4, "kinetic_energy_and_motion": "Ba 100%"}, {"frequency_cm-1": 132, "symmetry": "Eg", "allowed_in": "Raman", "gruneisen_parameter": 5.9, "slope_cm-1_per_GPa": 10.7, "kinetic_energy_and_motion": "O 87%"}, {"frequency_cm-1": 257, "symmetry": "Eu", "allowed_in": "infrared", "gruneisen_parameter": 1.12, "slope_cm-1_per_GPa": 4.0, "kinetic_energy_and_motion": "O 82%, Cu 18%"}, {"frequency_cm-1": 483, "symmetry": "B1g", "allowed_in": "Raman", "gruneisen_parameter": 1.2, "slope_cm-1_per_GPa": 7.9, "kinetic_energy_and_motion": "O 100%; stretches Cu–O"}, {"frequency_cm-1": 496, "symmetry": "A1g", "allowed_in": "Raman", "gruneisen_parameter": 1.13, "slope_cm-1_per_GPa": 7.7, "kinetic_energy_and_motion": "O 100%; stretches Cu–O"}, {"frequency_cm-1": 548, "symmetry": "Eg", "allowed_in": "Raman", "gruneisen_parameter": 0.14, "slope_cm-1_per_GPa": 1.1, "kinetic_energy_and_motion": "O 100%; stretches Cu–O"}, {"frequency_cm-1": 568, "symmetry": "A2u", "allowed_in": "infrared", "gruneisen_parameter": 0.95, "slope_cm-1_per_GPa": 7.4, "kinetic_energy_and_motion": "O 68%, Cu 32%; stretches Cu–O"}, {"frequency_cm-1": 612, "symmetry": "Eu", "allowed_in": "infrared", "gruneisen_parameter": 0.39, "slope_cm-1_per_GPa": 3.3, "kinetic_energy_and_motion": "O 73%, Cu 27%; stretches Cu–O"}], "other_modes_as_cm-1_and_gruneisen_parameter": [[68, 0.7], [105, 0.9], [105, 1.0], [117, 2.0], [134, 0.5], [144, 0.3], [199, 0.29], [200, 0.27], [582, 0.95]], "bulk_modulus_GPa": 73, "percent_change_of_axes_for_1_percent_of_volume": {"a": 0.47, "c": 0.07}}, "structure": {"origin_choice": 2, "cell": {"a": 5.729, "c": 10.034}, "sites": [["Ba", "4a", 0, 0.75, 0.125], ["Cu", "8d", 0, 0, 0.5], ["O", "8e", 0, 0.25, 0.1372]], "relaxed_in": "r²SCAN", "starting_structure": "a measured one from the Crystallography Open Database"}, "ground_state": {"method": "r²SCAN", "program": "dft", "energy_above_hull_meV_per_atom": 0, "magnetic_order": "none"}, "notes_on_the_results": {"notes": ["A separate calculation of its harmonic spectrum, by frozen waves, found no imaginary mode at its own wavevectors."]}, "run_times": {"this_property": ["r²SCAN relaxation in a fixed cell, 4 runs (10 atoms, 245 k-points): from 4 s (1 step) to 8 s (3 steps) on 16 vCPUs (AMD EPYC), summing to 25 s.", "r²SCAN relaxation in a fixed cell (10 atoms, 245 k-points, 3 steps): 14 s on 4 vCPUs (AMD EPYC).", "r²SCAN DFPT Γ-point phonons with their ground state, 3 runs (10 atoms, 5×5×5 k-mesh): 2.6 to 3.7 min each on 16 vCPUs, summing to 9.3 min.", "Together these used 2.6 vCPU-hours."]}}